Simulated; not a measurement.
{"formula": "Ca2HfZrO6", "space_group": "P2_1/c", "property": "point defect", "of": {"defect": "Zr on Hf's site"}, "method": {"name": "HSE06 supercell at one k-point, with the atoms held where r²SCAN left them after a search in PBEsol, and corrected for its size", "program": "VASP 6.6.1, with our DFT code for the band gap and the permittivities, and pydefect 0.10.1 for the correction"}, "notes": ["Charges from +2 to −2 were calculated, in a supercell of 80 atoms whose images lie 11.1 Å apart. There, at one mean-value k-point, away from Γ, VASP relaxed 16 defect structures with PBEsol, and then, with r²SCAN, the best at each charge that the defect held. A relaxation stops, often at its first step in the second functional, once it is predicted to gain under 4 meV more in the first or 8 meV in the second, and that gain is counted. One that runs out of steps may have up to 50 meV left. The size correction (after Kumagai and Oba) uses a static permittivity of 27 to 45 by axis.", "An electron that might trap itself beside it wasn't sought.", "The remaining notes are on the crystal's structure and ground state.", "The gap in r²SCAN is typically 20 to 30% too narrow, by our tests."], "caution": "Some of these results are doubtful; see the notes after them.", "values": {"stable_charges": null, "transition_levels": null}, "structure": {"cell": {"a": 5.567, "b": 5.753, "c": 9.737, "beta": 124.85}, "sites": [["Ca", "4e", 0.2367, 0.051, 0.7501], ["Hf", "2a", 0, 0, 0], ["Zr", "2d", 0.5, 0, 0.5], ["O", "4e", 0.1407, 0.2016, 0.4436], ["O", "4e", 0.2449, 0.6998, 0.444], ["O", "4e", 0.3549, 0.0401, 0.2489]], "relaxed_in": "r²SCAN", "starting_structure": "a calculated one from the Alexandria database"}, "ground_state": {"method": "r²SCAN", "program": "our DFT code", "energy_above_hull_meV_per_atom": 0, "magnetic_order": "none"}, "notes_on_the_results": {"notes": ["VASP then ran HSE06 on four of the defect's structures and on the perfect cell, with the atoms held. Those are the states that were stable in r²SCAN or might become so, with any other spin that lay lowest in PBEsol but that neither of the two could hold, and the hybrid hasn't tested any other charge. The valence-band top is the perfect cell's highest level, moved by r²SCAN's step from its k-point to the true top, and the gap of 5.9 eV is HSE06's by our DFT code. These values leave out spin–orbit coupling, which narrows the ground state's gap by 0.03 eV.", "Its levels in HSE06 aren't settled, since the study in r²SCAN, with self-interaction taken out, traps a hole on it, and the hybrid binds it less than that study does, and by under 0.6 eV if at all, on a structure from that study.", "Counting from the valence-band top, the study from r²SCAN's energies, in the same gap, has (+2/+1) unsettled at 0.32 eV; (+1/0) at 0.59 eV. That study's energy at a charge of +1 isn't plain r²SCAN's, whose self-interaction tends to spread a carrier. The trapped hole's energy is taken from its orbital, as calculated in the same structure without that carrier. Not all of that study's levels are settled.", "These further numbers aren't settled. By HSE06's own states, at +2, +1, 0 and −1, the metastable (+1/0) lies 0.28 eV above the valence-band top, and (+2/0) lies 0.56 eV above the valence-band top."], "on_the_method": {"known_error": "This sort of defect wasn't checked systematically, but donors' levels deeper than 0.1 eV were 0.3 eV from measured ones on average, and anion vacancies' 0.5 eV."}}, "run_times": {"this_property": ["Our DFT code, r²SCAN single point (20 atoms, 36 k-points): 16 s on 4 vCPUs (Intel Xeon).", "Our DFT code, HSE06 single point with band energies (20 atoms, 24 k-points, bands at 3 k-points): 71 s on 16 vCPUs (AMD EPYC).", "Our DFT code, r²SCAN single point with band energies (20 atoms, 72 k-points, bands at 4 k-points): 28 s on 4 vCPUs (Intel Xeon).", "Our DFT code, r²SCAN DFPT Γ-point phonons, permittivity and Born charges with their ground state (20 atoms, 36 k-points, further k-points of its own for the field's response): 61 s on 16 vCPUs (AMD EPYC).", "pydefect, finite-size charge corrections, 22 runs: 2 to 4 s each on 4 vCPUs (AMD EPYC), summing to 53 s.", "Its runs, timed or not, include those on the perfect crystal, and the semilocal search for the defect's structures."]}}